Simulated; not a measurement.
{"formula": "KCaMnCl5", "space_group": "C2/c", "property": "refractive index and optical absorption", "method": {"name": "r²SCAN+U+rVV10 by independent particles, moved to HSE06's gap, without excitons, local fields, phonons or spin–orbit coupling", "program": "dft", "known_error": "We have no test on magnets, and in our tests on 54 other crystals with direct gaps over 1.2 eV, it missed the refractive index measured below the gap by 3% on average."}, "notes": ["In a magnet one shift for all transitions is crude, and those within an ion's own shell, which colour many such crystals, are missing.", "The onsets share the error of HSE06's gap. We have no test on such salts of divalent manganese, and in our tests on ten ionic halides without moments, to which it gave 4 to 6 eV, HSE06 was 1.1 to 2.6 eV narrower than the measured band gap.", "The remaining notes are on the crystal's structure and ground state.", "In our tests on five chlorides and bromides, the gap in r²SCAN with a U was up to 1.5 eV too narrow.", "r²SCAN+U+rVV10 can choose the wrong magnetic order, or give one to a crystal that really has none."], "caution": "The crystal's structure or ground state is in some doubt; see the notes after the results.", "structure": {"cell": {"a": 8.733, "b": 11.931, "c": 9.582, "beta": 111.97}, "sites": [["K", "4e", 0, 0.3474, 0.25], ["Ca", "4a", 0, 0, 0], ["Mn", "4e", 0, 0.6821, 0.25], ["Cl", "4e", 0, 0.0917, 0.25], ["Cl", "8f", 0.1262, 0.2053, 0.6205], ["Cl", "8f", 0.1769, 0.4357, 0.9443]], "relaxed_in": "r²SCAN+U+rVV10 (U = 1.7 eV on Mn)", "starting_structure": "a calculated one from the Alexandria database"}, "values": {"refractive_index_at_long_wavelengths": 1.63, "electronic_permittivity": 2.66, "refractive_index_at_589_nm": 1.65, "refractive_index_at_589_nm_by_polarisation": {"nearly perpendicular to the bc plane": 1.64, "along b": 1.65, "at 6° from c": 1.66}, "birefringence_at_long_wavelengths": 0.018, "birefringence_at_589_nm": 0.02, "abbe_number": 44, "onset_of_direct_absorption_at_1_per_μm_eV": 5.89, "onset_above_band_gap_eV": 0.2, "onset_of_direct_absorption_at_10_per_μm_eV": 6.74, "direct_absorption_at_589_nm_per_μm": 0, "efficiency_of_an_ideal_solar_cell_0.5_μm_thick_by_direct_absorption_percent": 0.0}, "ground_state": {"method": "r²SCAN+U+rVV10", "program": "dft", "energy_above_hull_meV_per_atom": 55, "magnetic_order": "ferromagnetic", "kind_of_order_is_decided_in_this_method": false}, "notes_on_the_results": {"notes": ["Every transition is moved up by 0.83 eV, which makes the least direct gap 5.68 eV, as in HSE06. That is also its band gap.", "The transition across r²SCAN+U+rVV10's least direct gap, at Γ, is allowed: its Kane energy 2|p|²/m is 1.22 eV, as a mean over polarisations.", "Some polarisation reaches 1 per μm at 5.76 eV, and at 5.91 eV all of them do, a spread of 0.16 eV. The first polarisation lies at 6° from a and the last along b, 90° apart.", "Up to 13 eV, the mean ε₂, smoothed by 0.1 eV, has peaks of 2.1 at 7.3 eV, 3.0 at 8.5 eV and 3.4 at 9.9 eV.", "The remaining notes are on the crystal's structure and ground state.", "The magnetic order is undecided, since the lowest states are too close to rank with confidence.", "The gap depends on the order: in r²SCAN+U+rVV10 and on the same k-points, another state, with opposed spins and no net moment, has a gap that is 0.24 eV wider."]}, "run_times": {"this_property": ["HSE06 single point with band energies (16 atoms, 18 k-points, bands at 4 k-points, spin-polarised): 57 s on 16 vCPUs (Intel Xeon).", "r²SCAN+U+rVV10 single point with independent-particle optics (16 atoms, 100 k-points, 176 bands, k·p interpolation between the k-points, spin-polarised): 2.5 min on 16 vCPUs (Intel Xeon).", "r²SCAN+U+rVV10 single point with independent-particle optics (16 atoms, 100 k-points, 1 k-point for the optics, 66 empty bands, spin-polarised): 34 s on 16 vCPUs (AMD EPYC).", "Together these used 64 vCPU-minutes."]}}